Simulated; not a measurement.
{"formula": "ZrCoBi", "space_group": "F-43m", "property": "point defect", "of": {"defect": "Bi vacancy"}, "method": {"name": "DD-RSH-CAM supercell at one k-point, with the atoms held where r²SCAN left them after a search in PBEsol, and corrected for its size", "program": "VASP 6.6.1, with our DFT code for the band gap and the permittivities, and pydefect 0.10.1 for the correction", "known_error": "This sort of defect wasn't checked systematically, but donors' levels deeper than 0.1 eV were 0.4 eV from measured ones on average, and anion vacancies' 0.2 eV."}, "caution": "Some of these results are doubtful; see the notes after them.", "structure": {"cell": {"a": 6.184}, "sites": [["Zr", "4a", 0, 0, 0], ["Co", "4c", 0.25, 0.25, 0.25], ["Bi", "4b", 0.5, 0.5, 0.5]], "relaxed_in": "r²SCAN", "starting_structure": "a calculated one from the Materials Project"}, "values": {"stable_charges": null, "transition_levels": null}, "ground_state": {"method": "r²SCAN", "program": "our DFT code", "energy_above_hull_meV_per_atom": 0, "magnetic_order": "none"}, "notes_on_the_results": {"notes": ["Charges from +3 to −3 were calculated, in a supercell of 48 atoms whose images lie 10.7 Å apart. There, at one mean-value k-point, away from Γ, VASP relaxed 18 defect structures with PBEsol, and then, with r²SCAN, the best at each charge that the defect held. A relaxation stops, often at its first step in the second functional, once it is predicted to gain under 4 meV more in the first or 8 meV in the second, and that gain is counted. One that runs out of steps may have up to 50 meV left. The size correction (after Kumagai and Oba) uses a static permittivity of 28.", "VASP then ran DD-RSH-CAM on four of the defect's structures and on the perfect cell, with the atoms held. Those are the states that were stable in r²SCAN or might become so, and the hybrid hasn't tested any other charge. The valence-band top is the perfect cell's highest level, moved by r²SCAN's step from its k-point to the true top, and the gap of 1.0 eV is DD-RSH-CAM's by our DFT code. These values leave out spin–orbit coupling, which narrows the ground state's gap by 0.03 eV. DD-RSH-CAM's share of exact exchange falls from 100% at short range to 5% at long range, which is the inverse of the crystal's electronic permittivity, and is half way between at 0.3 Å. Where a band edge is made of d levels whose shell isn't full, DD-RSH-CAM's gap can be far too wide: by 1 to 3 eV in the monoxides from MnO to NiO (Liu et al., 2020, J. Phys.: Condens. Matter 32, 015502). In our tests it is 0.7 eV too wide in TiO₂, whose shell is empty, and in LiCoO₂, whose cobalt has no moment, it is 6.5 eV where HSE06 gives 4.2.", "Its levels in DD-RSH-CAM aren't settled, since not every run finished soundly.", "Counting from the valence-band top, the study from r²SCAN's energies, in HSE06's gap of 1.3 eV, has (+1/−1) unsettled at 0.77 eV; (−1/−2) at 0.78 eV; (−2/−3) at 1.09 eV. That puts (−1/−2) 0.54 eV and (−2/−3) 0.22 eV below HSE06's conduction-band bottom. Not all of that study's levels are settled.", "These further numbers aren't settled. By DD-RSH-CAM's own states, at +1, −1 and −3, the charge is −3 throughout the gap.", "The remaining notes are on the crystal's structure and ground state.", "Spin–orbit coupling narrows the gap in r²SCAN little, if at all. In our tests on such compounds of Pb, Bi or Po, that gap was typically 20 to 30% narrower than HSE06's, which may itself be too wide."]}, "run_times": {"this_property": ["Our DFT code, r²SCAN DFPT permittivity and Born charges with their ground state (3 atoms, 6×6×6 k-mesh, further k-points of its own for the field's response): 10 s on 4 vCPUs (AMD EPYC).", "Our DFT code, RPA@r²SCAN dielectric matrix at one q-point with its ground state (3 atoms, 2×2×2 k-mesh, 531 empty bands, 150 eV screening cutoff): 4 s on 4 vCPUs (AMD EPYC).", "Our DFT code, DD-RSH-CAM single point (3 atoms, 6×6×6 k-mesh): 15 s on 16 vCPUs (AMD EPYC).", "Our DFT code, DD-RSH-CAM's screened stand-in single point with band energies (3 atoms, 6×6×6 k-mesh, bands at 2 k-points): 25 s on 16 vCPUs (AMD EPYC).", "Our DFT code, r²SCAN single point (3 atoms, 6×6×6 k-mesh): 4 s on 4 vCPUs (AMD EPYC).", "Our DFT code, HSE06 single point with band energies (3 atoms, 6×6×6 k-mesh, bands at 2 k-points): 18 s on 16 vCPUs (AMD EPYC).", "Our DFT code, r²SCAN single point with band energies (3 atoms, 7×7×7 k-mesh, bands at 4 k-points): 5 s on 4 vCPUs (AMD EPYC).", "Our DFT code, r²SCAN DFPT Γ-point phonons, permittivity and Born charges with their ground state (3 atoms, 6×6×6 k-mesh, further k-points of its own for the field's response): 10 s on 4 vCPUs (AMD EPYC).", "pydefect, finite-size charge corrections, 22 runs: 2 to 3 s each on 4 vCPUs, summing to 51 s.", "Its runs, timed or not, include those on the perfect crystal, and the semilocal search for the defect's structures."]}}